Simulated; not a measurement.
{"formula": "TlAtBr4", "space_group": "C2/c", "property": "relaxed structure and formation energy", "method": {"name": "r²SCAN+rVV10", "program": "our DFT code", "known_error": "On layered crystals in our tests, it missed measured formation enthalpies by 0.08 eV per atom and volumes by 1.9% on average."}, "notes": ["The values with spin–orbit coupling rest on a further run, with no atom moved. All the others leave it out. In our tests on six compounds, our DFT code and VASP differed by 0.01 eV per atom on average in the coupling's effect on the formation energy.", "The hull is built from a list of measured and predicted phases of these elements, in the same method. Most of those were relaxed by a learned potential and then loosely by DFT, which in a few left the potential's cell as it was.", "A label such as Br1 counts that element's sites, in the structure's order.", "Our list of phases has no other structure of this formula, so none was compared.", "Nearly all the compounds of At from which the hull is built are copies of like elements' compounds, so a missing competing phase is likelier than usual.", "Spin–orbit coupling, left out unless a result names it, is strong in At. In our r²SCAN tests it raised four astatides' formation energies by 0.2 eV per At atom, lowered KAtF₄'s by as much, and narrowed the astatides' gaps by up to 0.9 eV.", "Astatine has no stable isotope, so this crystal is radioactive.", "Its two gaps alone don't show whether spin–orbit coupling has inverted the bands.", "Without spin–orbit coupling, the gap in r²SCAN+rVV10 of a halide of Tl or Pb is typically about 10% too narrow.", "With spin–orbit coupling a gap in r²SCAN+rVV10 is usually too narrow, unless the bands are inverted, so it needn't be nearer the real one than the gap without."], "caution": "Some of these results are doubtful; see the notes after them.", "structure": {"cell": {"a": 7.828, "b": 18.316, "c": 6.883, "beta": 94.59}, "sites": [["Tl", "4e", 0, 0.0504, 0.25], ["At", "4e", 0, 0.6585, 0.25], ["Br", "8f", 0.1708, 0.1625, 0.0711], ["Br", "8f", 0.2167, 0.0491, 0.593]], "relaxed_in": "r²SCAN+rVV10", "before_relaxation": {"source": "a guess, made by putting other elements into another crystal's structure, with its cell estimated from like compounds, by learned potentials and a fit to DFT's volumes", "space_group": "C2/c", "cell": {"a": 7.958, "b": 20.507, "c": 7.01, "beta": 108.8}, "sites": [["Tl", "4e", 0, 0.0644, 0.25], ["At", "4e", 0, 0.6585, 0.25], ["Br", "8f", 0.1396, 0.16, 0.0616], ["Br", "8f", 0.2457, 0.0331, 0.5741]]}}, "values": {"formation_energy_eV_per_atom": -0.384, "energy_above_hull_meV_per_atom": 52, "band_gap_eV": 1.07, "gap_is_direct": false, "least_direct_gap_eV": 1.08, "density_g_per_cm3": 4.96, "volume_Å3_per_atom": 40.98, "magnetic_order": "none", "formation_energy_with_spin_orbit_eV_per_atom": -0.398, "band_gap_with_spin_orbit_eV": 0.68, "least_direct_gap_with_spin_orbit_eV": 0.68, "dimensions_of_bonding": 2, "is_polar": false, "nearest_neighbours_Å": {"At–Br": 2.77, "Tl–Br": 2.77}, "neighbours": {"Tl": "6 Br (2 at 2.77 and 4 at 2.79 Å) [TlBr₆ octahedron, angles 85 to 98°]", "At": "2 Br at 2.77 Å (177° apart)", "Br1": "1 At at 2.77 Å and 1 Tl at 2.79 Å (At–Br–Tl 104°)", "Br2": "2 Tl at 2.77 and 2.79 Å (89° apart)"}, "shortest_distances_of_other_pairs_Å": {"Tl–Tl": 3.91}, "lowest_mixture_of_other_formulas": [{"formula": "AtBr3", "space_group": "P-1", "share_of_atoms": 0.5, "formation_energy_eV_per_atom": -0.162, "structure_is_by_analogy": true}, {"formula": "Tl2Br3", "space_group": "C2/c", "share_of_atoms": 0.417, "formation_energy_eV_per_atom": -0.826, "structure_is_from": "the Materials Project"}, {"formula": "AtBr", "space_group": "Cmcm", "share_of_atoms": 0.083, "formation_energy_eV_per_atom": -0.13, "structure_is_by_analogy": true}], "energy_above_that_mixture_meV_per_atom": 52}, "notes_on_the_results": {"notes": ["DFT reaches this structure both by itself and after a learned potential has taken the relaxation's first steps. No distortion of lower symmetry was looked for, except any that an order of spins or orbitals brings, so the crystal may be unstable against one.", "The crystal's relaxation moved far from the starting structure.", "Through its 6 Br, Tl shares edges with 2 Tl. That count leaves out At.", "The strongest bonds, judged by their lengths, form layers, and the shortest contact between those is Br–Br at 3.60 Å.", "The formation energy is relative to hcp Tl, solid At₂ (a calculated form, as the solid has never been made) and solid Br₂.", "No moments survive from a start with parallel spins.", "The band gap is indirect, from a point near k = (0.01, 0, 0.14) to Γ. At their nearest, the two edges' k-points lie 0.13 Å⁻¹ apart. The least direct gap lies at Γ. Here k is in the reciprocal axes of the conventional cell."]}, "run_times": {"relaxation_and_ground_state": ["The learned potential PET-MAD, first guess at the structure, which DFT may not use (12 atoms): 12 s on 4 vCPUs (AMD EPYC).", "Our DFT code, r²SCAN+rVV10 single point, 3 runs (12 atoms): from 15 s (16 k-points) to 1.7 min (24 k-points, spin-polarised) on 4 vCPUs, summing to 3.4 min.", "Our DFT code, r²SCAN+rVV10 relaxation, unconverged (12 atoms, 24 k-points, 31 steps): 5.6 min on 16 vCPUs (Intel Xeon).", "Our DFT code, r²SCAN+rVV10 relaxation, 5 runs (12 atoms): from 13 s (16 k-points, 2 steps) to 3.7 min (15 k-points, 30 steps) on 16 vCPUs, summing to 6.4 min.", "Our DFT code, r²SCAN+rVV10 single point with band energies, 2 runs (12 atoms, 24 k-points): 9 s (bands at 25 k-points) and 18 s (bands at 67 k-points) on 16 vCPUs (AMD EPYC).", "Our DFT code, r²SCAN+rVV10+SOC single point with band energies, 2 runs (12 atoms, 16 k-points): 51 s (bands at 13 k-points) and 3.6 min (with a search for the band edges over many further k-points) on 16 vCPUs (AMD EPYC).", "Together these used 4.7 vCPU-hours."]}}